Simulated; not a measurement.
{"formula": "LaC2", "space_group": "I4/mmm", "property": "relaxed structure and ground state", "method": {"name": "revPBE", "program": "dft", "in_general": "The crystal is relaxed with density functional theory in a plane-wave PAW code, using revPBE, a GGA functional, with spin. DFT starts from a learned potential's guess (PET-MAD or PET-OMat) where that lies near the starting structure, and from the starting structure too where the guess goes far. A few collinear magnetic orders are tried wherever a moment survives, and the relaxation keeps the starting symmetry unless such an order lowers it. All this is at 0 K, for perfectly ordered crystals, without zero-point energy, spin–orbit coupling, a Hubbard U or long-range dispersion forces."}, "structure": {"cell": {"a": 3.981, "c": 6.599}, "sites": [["La", "2a", 0, 0, 0], ["C", "4e", 0, 0, 0.4016]], "relaxed_in": "revPBE", "starting_structure": "a measured one from the Crystallography Open Database", "before_relaxation": {"space_group": "I4/mmm", "cell": {"a": 3.934, "c": 6.572}, "sites": [["La", "2a", 0, 0, 0], ["C", "4e", 0, 0, 0.403]]}}, "values": {"volume_Å3_per_atom": 17.43, "density_g_per_cm3": 5.17, "formation_energy_eV_per_atom": -0.162, "band_gap_eV": 0.0, "magnetic_order": "none"}, "measured": ["Measured at an unlisted temperature: a = 3.934 Å and c = 6.572 Å (Atoji et al., Journal of the American Chemical Society 80, 1804, 1958; COD 4124622). The relaxed volume is 2.8% larger. In the measured cell, the relaxed fractional coordinates put every atom within 0.01 Å of its measured place."], "notes_on_the_results": {"notes": ["Relaxed LaC₂: space group I4/mmm, 3 atoms in the primitive cell, 17.43 Å³ per atom, 5.17 g/cm³", "Neighbours: La has 10 C (2 at 2.65 and 8 at 2.89 Å) and 4 La at 3.98 Å. C has 1 C at 1.30 Å and 5 La (1 at 2.65 and 4 at 2.89 Å).", "Formation energy: −0.162 eV per atom, from double hcp La (space group P6_3/mmc) and graphite (space group P6_3/mmc).", "Magnetism: no moments. No lower state came from starting with parallel spins.", "Band gap (revPBE): none, so it is a metal. The density of states at the Fermi level, averaged over about 0.1 eV, is 0.36 per eV per atom."]}, "run_times": {"this_calculation": ["revPBE single point, 4 runs (3 atoms): from 3 s (200 k-points, spin-polarised) to 3 s (600 k-points, spin-polarised, light settings) on 4 vCPUs (AMD EPYC), summing to 12 s.", "revPBE relaxation, 2 runs (3 atoms): 4 s (800 k-points, 6 steps) and 8 s (4,000 k-points, 5 steps) on 4 vCPUs (AMD EPYC).", "revPBE single point with band energies (3 atoms, 800 k-points, bands at 336 k-points): 4 s on 4 vCPUs (AMD EPYC).", "Together these used 1.9 vCPU-minutes."]}}